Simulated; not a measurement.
{"material": "amorphous SiO₂/largely crystalline HfO₂ with an oxide layer of 75% Mg and 25% B", "family": "dipole layers between amorphous silica and largely crystalline hafnia", "design": {"dopant": "Mg", "codopant": "B", "share": 25}, "added_cations_1e14_per_cm2": {"B": 1.81, "Mg": 5.44}, "method": "Learned potentials made this structure. NEP89 quenched the two films, and PET-MAD relaxed them, and then, with every mass set to 25 u, melted the middle of the stack at 5000 K, held it at 3200 K for 4.5 ps, cooled it to 1400 K in 9 ps and then to 100 K, and relaxed it. r²SCAN at 500 eV (PAW, Γ point, dipole correction) then relaxed it for up to 12 steps, towards 0.12 eV/Å. Atoms tagged 0 stayed where the potentials put them, and those tagged 2 moved as one body. The undoped stacks' and crystalline oxides' values were calculated beforehand in the DFT code, with the same PAW files. A threshold shift is the vacuum step of a blank, which is the same stack with a layer of HfO₂, less this stack's.", "check_against_measurements": "This method missed its check: for six elements, differences between mean shifts were 0.32 V off, where 0.25 was allowed and predicting no change gives 0.44. That supports a large change's direction, and not its size. The other quantities are unchecked.", "limits": "There is no silicon channel, gate metal or fixed charge, and the layer was put at the interface by hand. The potentials have no explicit long-range electrostatics. PET-MAD's energies favour large dipoles more than r²SCAN's do, so it probably exaggerates differences between layers. The slab's free faces can set its gap. The melt's height is fixed by an assumed volume for each oxide, which the added thickness mostly repeats.", "note": "This is one small glass. Its step scatters from glass to glass by 0.6 to 1.2 V, depending on the layer, so only the mean of many is a prediction. A state's shares are as the DFT code divides it among the atoms, and another division would give other shares.", "zero_of_the_shifts": "The blank only adds HfO₂ to HfO₂, which should shift nothing, yet its vacuum step lies 0.26 ± 0.05 V from that of the stack with no layer, for an unknown cause. So the zero of these shifts is unsure by about that much, and those from the blank were mostly more negative than the measured ones. This layer's mean shift is negative from the blank and positive from the stack with no layer, so the calculation doesn't show which way it moves a threshold.", "threshold_shift_of_all_cells_V": {"mean": -0.248, "standard_error": 0.075, "cells": 127, "mean_from_the_stack_with_no_layer": 0.017}, "r2SCAN": {"vacuum_step_hafnia_less_silica_eV": -1.491, "slab_gap_eV": 4.223, "highest_filled_state_shares": {"O": 0.94, "Si": 0.0, "Hf": 0.03, "Mg": 0.02, "B": 0.0}, "lowest_empty_state_shares": {"O": 0.41, "Si": 0.0, "Hf": 0.59, "Mg": 0.0, "B": 0.0}, "threshold_shift_V": 0.069, "largest_force_left_eV_per_angstrom": 0.11, "dopants": {"B": {"effective_coordination_number": 2.99, "oxygen_bond_angstrom": 1.371, "share_of_its_oxygens_on_Si": 0.5, "share_of_its_oxygens_on_Hf": 0.5}, "Mg": {"effective_coordination_number": 4.19, "oxygen_bond_angstrom": 2.006, "share_of_its_oxygens_on_Si": 0.48, "share_of_its_oxygens_on_Hf": 0.76}}, "Si_O_Si_bridges": 39, "oxygens_on_one_Si": 17, "O_O_bonds": 0}, "structure_from_the_learned_potentials": {"cell_angstrom": [10.5, 10.5, 28.0], "elements": "O O Si O O O O O O Si Si O Si Si Si O O O Si O O O Si O O O Si Si O O Si O O O Si O Si O O Si O O O O O Si O Si O Si Si O O Si Si Si O O O O O Si O O O O Si Si O O O O Hf Hf O Hf O O Hf O Hf O O Hf Hf O Hf O Hf O O O O O O Hf O O O O O Hf O Hf O O Hf Hf O O Hf O O O O O O O O O Hf O O O O Hf O O Hf Hf Hf O O Hf O Hf Hf O O O O O Hf O O O Mg Mg B Mg B O Mg O Mg O O Mg O O O", "tags": "10000100011111010100010000011110100100011101110110011100100100010010101011121212111122212122221111112211112121212221212212112212111122222222112211111111111111111", "positions_angstrom": [[6.287, 6.746, 12.026], [2.27, 1.735, 8.469], [4.449, 5.534, 6.271], [8.019, 7.15, 5.279], [8.524, 3.012, 6.503], [10.45, 1.948, 10.714], [5.318, 6.712, 5.53], [0.569, 9.319, 8.719], [6.514, 10.289, 7.769], [2.935, 0.787, 9.626], [4.634, 10.404, 16.709], [5.996, 8.551, 9.968], [1.926, 4.677, 11.73], [0.779, 1.047, 11.785], [6.81, 8.898, 8.586], [5.136, 4.191, 10.205], [5.598, 1.404, 5.906], [8.329, 9.063, 9.179], [6.651, 0.181, 6.171], [6.735, 7.722, 7.476], [9.37, 0.597, 7.922], [2.977, 3.498, 11.415], [8.494, 4.187, 7.616], [1.124, 5.967, 8.394], [9.398, 8.479, 6.97], [2.342, 7.92, 7.248], [1.857, 1.486, 6.881], [9.701, 3.31, 10.28], [4.247, 1.547, 10.179], [3.834, 8.22, 14.394], [7.364, 6.096, 13.129], [7.057, 4.287, 8.316], [3.994, 8.324, 11.708], [2.818, 5.676, 6.177], [5.484, 4.293, 8.661], [10.121, 7.029, 10.504], [4.62, 2.615, 6.404], [8.17, 0.663, 5.734], [8.886, 5.684, 7.2], [9.017, 9.8, 12.794], [4.283, 9.431, 17.918], [8.824, 9.252, 14.358], [1.88, 10.378, 6.649], [5.846, 9.23, 12.819], [8.383, 3.495, 11.091], [0.791, 6.026, 9.976], [4.791, 5.529, 7.866], [4.16, 9.184, 13.123], [8.851, 6.277, 12.398], [1.972, 9.331, 7.882], [1.638, 6.504, 6.928], [7.213, 4.577, 13.611], [1.168, 1.796, 13.157], [5.633, 8.158, 11.514], [9.27, 1.555, 6.599], [6.573, 7.714, 5.857], [8.695, 8.532, 11.807], [0.367, 1.914, 6.322], [4.869, 4.063, 5.671], [5.464, 2.592, 12.194], [4.868, 2.918, 8.005], [9.285, 6.987, 6.317], [3.149, 9.836, 8.874], [7.307, 7.022, 14.501], [9.59, 3.572, 8.644], [6.321, 9.27, 5.384], [4.465, 2.937, 11.007], [9.541, 9.507, 8.226], [2.017, 0.507, 10.91], [3.066, 2.214, 6.084], [0.461, 4.466, 10.621], [0.346, 6.641, 5.926], [4.897, 2.448, 18.721], [8.58, 2.125, 18.341], [10.28, 0.858, 18.924], [3.23, 0.721, 21.184], [1.205, 5.832, 17.267], [8.479, 9.812, 20.705], [5.188, 7.92, 18.787], [6.728, 7.407, 22.719], [9.678, 5.023, 17.39], [1.499, 8.848, 17.516], [10.106, 6.527, 19.109], [4.006, 5.191, 17.264], [10.229, 5.968, 21.195], [3.225, 4.594, 22.669], [8.482, 3.304, 22.292], [3.339, 6.53, 19.008], [4.98, 8.555, 22.289], [8.336, 6.51, 17.141], [1.48, 7.084, 20.903], [4.978, 1.839, 20.899], [4.98, 7.086, 20.901], [3.227, 9.844, 22.652], [9.788, 5.353, 15.454], [8.27, 7.732, 18.737], [2.17, 6.049, 10.834], [6.682, 2.021, 14.653], [3.282, 10.438, 15.836], [8.19, 3.596, 17.053], [10.228, 7.406, 22.718], [3.229, 5.967, 21.195], [9.337, 8.732, 17.101], [2.063, 1.258, 14.857], [0.771, 10.258, 15.225], [8.738, 0.881, 16.675], [6.728, 5.971, 21.192], [7.571, 0.339, 15.105], [10.233, 2.154, 22.712], [3.604, 0.187, 13.325], [8.479, 8.558, 22.29], [6.831, 8.999, 18.529], [8.484, 4.563, 20.712], [1.483, 1.838, 20.893], [1.475, 9.81, 20.705], [1.301, 1.738, 16.792], [6.732, 9.85, 22.661], [0.661, 7.503, 14.959], [4.985, 9.811, 20.706], [10.234, 4.596, 22.67], [0.126, 10.313, 17.097], [3.229, 2.151, 22.719], [5.515, 4.104, 17.844], [4.978, 6.971, 16.984], [4.975, 4.56, 20.713], [4.979, 3.303, 22.294], [3.574, 2.687, 14.589], [6.73, 4.597, 22.663], [1.465, 7.207, 18.582], [9.253, 7.422, 15.431], [1.574, 2.44, 18.661], [3.064, 3.69, 18.376], [8.478, 7.087, 20.901], [10.231, 0.719, 21.186], [6.729, 2.157, 22.715], [1.48, 8.554, 22.29], [6.729, 0.721, 21.187], [3.232, 7.404, 22.721], [10.229, 9.848, 22.66], [8.481, 1.838, 20.899], [2.726, 4.613, 15.692], [6.718, 6.512, 19.183], [1.482, 3.303, 22.291], [1.48, 4.559, 20.71], [10.242, 3.433, 18.621], [1.507, 4.889, 13.193], [1.179, 5.589, 14.921], [7.386, 2.848, 12.603], [3.757, 3.936, 15.092], [6.806, 3.864, 15.531], [9.24, 7.286, 11.566], [3.184, 1.253, 19.15], [2.133, 8.719, 15.446], [10.464, 10.225, 12.249], [4.941, 1.613, 13.721], [5.054, 1.417, 17.049], [8.089, 0.63, 13.023], [5.582, 7.768, 15.277], [5.919, 9.806, 15.754], [4.953, 4.532, 15.366], [6.788, 1.661, 19.114]]}, "structure_after_r2SCAN": {"cell_angstrom": [10.5, 10.5, 28.0], "elements": "O O Si O O O O O O Si Si O Si Si Si O O O Si O O O Si O O O Si Si O O Si O O O Si O Si O O Si O O O O O Si O Si O Si Si O O Si Si Si O O O O O Si O O O O Si Si O O O O Hf Hf O Hf O O Hf O Hf O O Hf Hf O Hf O Hf O O O O O O Hf O O O O O Hf O Hf O O Hf Hf O O Hf O O O O O O O O O Hf O O O O Hf O O Hf Hf Hf O O Hf O Hf Hf O O O O O Hf O O O Mg Mg B Mg B O Mg O Mg O O Mg O O O", "tags": "10000100011111010100010000011110100100011101110110011100100100010010101011121212111122212122221111112211112121212221212212112212111122222222112211111111111111111", "positions_angstrom": [[6.289, 6.681, 11.928], [2.27, 1.735, 8.469], [4.449, 5.534, 6.271], [8.019, 7.15, 5.279], [8.524, 3.012, 6.503], [10.447, 1.909, 10.612], [5.318, 6.712, 5.53], [0.569, 9.319, 8.719], [6.514, 10.289, 7.769], [2.963, 0.788, 9.604], [4.704, 10.437, 16.528], [5.984, 8.523, 9.927], [1.942, 4.611, 11.678], [0.776, 1.034, 11.693], [6.81, 8.898, 8.586], [5.143, 4.196, 10.204], [5.598, 1.404, 5.906], [8.326, 9.069, 9.176], [6.651, 0.181, 6.171], [6.735, 7.722, 7.476], [9.37, 0.597, 7.922], [2.985, 3.436, 11.344], [8.494, 4.187, 7.616], [1.124, 5.967, 8.394], [9.398, 8.479, 6.97], [2.342, 7.92, 7.248], [1.857, 1.486, 6.881], [9.715, 3.295, 10.256], [4.298, 1.52, 10.13], [3.857, 8.234, 14.282], [7.403, 6.063, 13.01], [7.057, 4.287, 8.316], [3.99, 8.286, 11.616], [2.818, 5.676, 6.177], [5.484, 4.293, 8.661], [10.171, 7.042, 10.441], [4.62, 2.615, 6.404], [8.17, 0.663, 5.734], [8.886, 5.684, 7.2], [9.034, 9.788, 12.666], [4.375, 9.462, 17.739], [8.88, 9.263, 14.234], [1.88, 10.378, 6.649], [5.859, 9.169, 12.735], [8.402, 3.496, 11.059], [0.827, 6.012, 9.969], [4.791, 5.529, 7.866], [4.169, 9.185, 13.0], [8.883, 6.258, 12.283], [1.972, 9.331, 7.882], [1.638, 6.504, 6.928], [7.278, 4.558, 13.506], [1.122, 1.825, 13.047], [5.625, 8.098, 11.448], [9.27, 1.555, 6.599], [6.573, 7.714, 5.857], [8.695, 8.512, 11.709], [0.367, 1.914, 6.322], [4.869, 4.063, 5.671], [5.488, 2.563, 12.15], [4.868, 2.918, 8.005], [9.285, 6.987, 6.317], [3.149, 9.836, 8.874], [7.371, 7.023, 14.353], [9.59, 3.572, 8.644], [6.321, 9.27, 5.384], [4.49, 2.906, 10.967], [9.541, 9.507, 8.226], [2.053, 0.513, 10.884], [3.066, 2.214, 6.084], [0.483, 4.443, 10.596], [0.346, 6.641, 5.926], [5.034, 2.479, 18.514], [8.725, 2.15, 18.182], [10.418, 0.891, 18.743], [3.362, 0.775, 20.969], [1.293, 5.864, 17.058], [8.612, 9.867, 20.49], [5.313, 7.966, 18.586], [6.861, 7.462, 22.504], [9.774, 5.049, 17.218], [1.586, 8.869, 17.342], [10.23, 6.563, 18.91], [4.189, 5.222, 17.076], [10.362, 6.023, 20.98], [3.358, 4.649, 22.454], [8.616, 3.358, 22.077], [3.474, 6.55, 18.795], [5.114, 8.61, 22.074], [8.436, 6.535, 16.964], [1.614, 7.139, 20.688], [5.111, 1.894, 20.683], [5.113, 7.141, 20.686], [3.36, 9.899, 22.437], [9.862, 5.358, 15.288], [8.394, 7.783, 18.541], [2.202, 6.008, 10.824], [6.792, 2.029, 14.541], [3.346, 10.5, 15.676], [8.32, 3.609, 16.908], [10.361, 7.461, 22.503], [3.362, 6.022, 20.98], [9.438, 8.766, 16.918], [2.107, 1.31, 14.697], [0.845, 10.284, 15.049], [8.856, 0.913, 16.519], [6.861, 6.025, 20.977], [7.662, 0.352, 14.983], [10.366, 2.208, 22.497], [3.642, 0.197, 13.184], [8.612, 8.613, 22.075], [6.952, 9.04, 18.306], [8.617, 4.617, 20.497], [1.616, 1.893, 20.678], [1.608, 9.864, 20.49], [1.386, 1.796, 16.606], [6.864, 9.905, 22.446], [0.719, 7.531, 14.773], [5.118, 9.866, 20.491], [10.367, 4.651, 22.454], [0.224, 10.346, 16.917], [3.362, 2.205, 22.504], [5.695, 4.122, 17.645], [5.119, 7.012, 16.788], [5.108, 4.615, 20.498], [5.112, 3.358, 22.078], [3.624, 2.72, 14.45], [6.863, 4.652, 22.448], [1.591, 7.214, 18.369], [9.322, 7.429, 15.261], [1.713, 2.496, 18.467], [3.208, 3.73, 18.159], [8.611, 7.142, 20.686], [10.364, 0.774, 20.97], [6.862, 2.211, 22.5], [1.612, 8.608, 22.075], [6.862, 0.776, 20.972], [3.365, 7.459, 22.506], [10.362, 9.903, 22.445], [8.614, 1.893, 20.684], [2.876, 4.724, 15.515], [6.844, 6.564, 18.98], [1.615, 3.357, 22.076], [1.612, 4.613, 20.495], [10.382, 3.471, 18.451], [1.528, 4.798, 13.141], [1.263, 5.628, 14.811], [7.411, 2.811, 12.534], [3.864, 3.974, 14.927], [6.928, 3.871, 15.419], [9.265, 7.282, 11.474], [3.313, 1.297, 18.94], [2.178, 8.756, 15.266], [10.485, 10.191, 12.128], [5.008, 1.584, 13.681], [5.159, 1.446, 16.849], [8.102, 0.609, 12.878], [5.658, 7.813, 15.075], [5.977, 9.845, 15.562], [5.086, 4.51, 15.189], [6.915, 1.68, 18.908]]}, "run_times": ["melt and quench of 2 cells with the learned potential PET-MAD, 64 runs (161 atoms): 2,740 to 5,607 s each on 4 vCPUs (AMD EPYC, Intel Xeon).", "r²SCAN relaxation, 128 runs (161 atoms): 110 to 922 s each on 16 vCPUs (AMD EPYC, Intel Xeon).", "HSE06 single point, 4 runs (161 atoms): 529 to 701 s each on 16 vCPUs (AMD EPYC, Intel Xeon)."]}